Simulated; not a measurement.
{"formula": "Ba2LaNbO6", "space_group": "C2/m", "property": "point defect", "of": {"defect": "N on O's site", "site": ["O", "8j", 0.0402, 0.2687, 0.3152]}, "method": {"name": "DD-RSH-CAM supercell at one k-point, with the atoms held where r²SCAN left them after a search in PBEsol, and corrected for its size", "program": "VASP 6.6.1, with our DFT code for the band gap and the permittivities, and pydefect 0.10.1 for the correction", "known_error": "Four deep acceptors' levels were 0.4 to 1.2 eV deeper than measured."}, "notes": ["The remaining notes are on the crystal's structure and ground state.", "In a wide-gap oxide of Ti, V, Nb, Ta, Mo or W, the gap in r²SCAN is typically 0 to 15% below the measured edge of absorption, by our tests."], "caution": "Some of these results are doubtful; see the notes after them.", "values": {"host_band_gap_eV": 5.74, "stable_charges": [3, 2, 1, -1], "further_charges_may_be_stable": true, "transition_levels": [{"charges": "+3/+2", "above_valence_band_eV": 2.44, "below_conduction_band_eV": 3.3}, {"charges": "+2/+1", "above_valence_band_eV": 2.73, "below_conduction_band_eV": 3.01}, {"charges": "+1/-1", "above_valence_band_eV": 2.85, "below_conduction_band_eV": 2.89}]}, "structure": {"cell": {"a": 10.529, "b": 6.092, "c": 6.171, "beta": 125.13}, "sites": [["Ba", "4i", 0.2478, 0, 0.7407], ["La", "2a", 0, 0, 0], ["Nb", "2d", 0, 0.5, 0.5], ["O", "4i", 0.2738, 0, 0.2012], ["O", "8j", 0.0402, 0.2687, 0.3152]], "relaxed_in": "r²SCAN", "starting_structure": "a measured one from the Crystallography Open Database"}, "ground_state": {"method": "r²SCAN", "program": "our DFT code", "energy_above_hull_meV_per_atom": 0, "magnetic_order": "none"}, "notes_on_the_results": {"notes": ["Charges from +3 to −1 were calculated, in a supercell of 60 atoms whose images lie 10.5 Å apart. There, at one mean-value k-point, away from Γ, VASP relaxed 17 defect structures with PBEsol, and then, with r²SCAN, the best at each charge that the defect held. A relaxation stops, often at its first step in the second functional, once it is predicted to gain under 4 meV more in the first or 8 meV in the second, and that gain is counted. One that runs out of steps may have up to 50 meV left. The size correction (after Kumagai and Oba) uses a static permittivity of 35 to 61 by axis. Of two sites it is on the one that is lowest at a charge of −1, by 0.03 eV in PBEsol. Its other charges were started only there, and on another site its levels may differ.", "VASP then ran DD-RSH-CAM on five of the defect's structures and on the perfect cell, with the atoms held. Those are the states that were stable in r²SCAN or might become so, and the hybrid hasn't tested any other charge. The valence-band top is the perfect cell's highest level, moved by r²SCAN's step from its k-point to the true top, and the gap of 5.7 eV is DD-RSH-CAM's by our DFT code. DD-RSH-CAM's share of exact exchange falls from 100% at short range to 22% at long range, which is the inverse of the crystal's electronic permittivity, and is half way between at 0.3 Å. Where a band edge is made of d levels whose shell isn't full, DD-RSH-CAM's gap can be far too wide: by 1 to 3 eV in the monoxides from MnO to NiO (Liu et al., 2020, J. Phys.: Condens. Matter 32, 015502). In our tests it is 0.7 eV too wide in TiO₂, whose shell is empty, and in LiCoO₂, whose cobalt has no moment, it is 6.5 eV where HSE06 gives 4.2.", "As the Fermi level rises through the gap, the defect's charge goes from +3 to +2, then +1, then −1. (+3/+2) lies 2.44 eV above the valence-band top and 3.30 eV below the conduction-band bottom. (+2/+1) lies 2.73 eV above the valence-band top and 3.01 eV below the conduction-band bottom. (+1/−1) lies 2.85 eV above the valence-band top and 2.89 eV below the conduction-band bottom. It takes more than one electron at once (negative U), and there the charge 0 lies 0.16 eV higher.", "Counting from the valence-band top, the study from r²SCAN's energies, in HSE06's gap of 4.6 eV, has (+3/+2) at 1.55 eV; (+2/+1) at 1.78 eV; (+1/−1) at 2.02 eV. That puts (+3/+2) 3.03 eV, (+2/+1) 2.80 eV and (+1/−1) 2.56 eV below HSE06's conduction-band bottom.", "At a charge of −1, it has 1 Nb at 1.89 Å, 1 La at 2.40 Å and 2 Ba at 2.82 Å, where O had 1 Nb at 2.01 Å, 1 La at 2.39 Å and 2 Ba at 2.78 to 2.82 Å. At a charge of +1, it has 1 O at 1.50 Å, 1 Nb at 2.04 Å, 1 La at 2.53 Å and 2 Ba at 2.72 to 2.75 Å, where O had 1 Nb at 2.01 Å, 1 La at 2.39 Å and 2 Ba at 2.78 to 2.82 Å, and lies 0.5 Å off the site, and one O atom has moved 1.1 Å towards the defect's site. At a charge of +2, with one unpaired electron and 63% of the atoms' spin on one N, it has 1 O at 1.37 Å, 1 Nb at 2.13 Å and 2 Ba at 2.75 to 2.89 Å, where O had 1 Nb at 2.01 Å, 1 La at 2.39 Å and 2 Ba at 2.78 to 2.82 Å (of which 1 La is now 2.68 Å away), and lies 0.7 Å off the site, and one O atom has moved 1.1 Å towards the defect's site. At a charge of +3, it has 2 O at 1.44 to 1.49 Å and 1 Nb at 2.08 Å, where O had 1 Nb at 2.01 Å, 1 La at 2.39 Å and 2 Ba at 2.78 to 2.82 Å (of which 2 Ba are now 3.27 to 4.12 Å away and 1 La is now 2.77 Å away), and lies 1.1 Å off the site, and 2 O atoms have moved 0.7 to 0.8 Å towards the defect's site.", "At a charge of +3, DD-RSH-CAM leaves a force of 1.2 eV/Å, net of any in the perfect cell, on an atom, so that state might gain up to some tenths of an eV by relaxing.", "At a charge of +3 at least one starting structure didn't settle, or rearranged the whole cell, and is left out.", "No charge more positive than +3 was calculated, though it may reach one, so a level may be missing. Only the nearest neighbours are listed, so longer bonds may be left out."]}, "run_times": {"this_property": ["Our DFT code, r²SCAN DFPT permittivity and Born charges with their ground state (10 atoms, 60 k-points, further k-points of its own for the field's response): 10 s on 16 vCPUs (AMD EPYC).", "Our DFT code, RPA@r²SCAN dielectric matrix at one q-point with its ground state (10 atoms, 4 k-points, 675 empty bands, 150 eV screening cutoff): 11 s on 16 vCPUs (AMD EPYC).", "Our DFT code, DD-RSH-CAM single point (10 atoms, 3×3×3 k-mesh): 16 s on 16 vCPUs (AMD EPYC).", "Our DFT code, DD-RSH-CAM's screened stand-in single point with band energies (10 atoms, 3×3×3 k-mesh, bands at 6 k-points): 63 s on 16 vCPUs (Intel Xeon).", "Our DFT code, r²SCAN single point (10 atoms, 60 k-points): 10 s on 4 vCPUs (Intel Xeon).", "Our DFT code, HSE06 single point with band energies (10 atoms, 3×3×3 k-mesh, bands at 6 k-points): 24 s on 16 vCPUs (AMD EPYC).", "Our DFT code, r²SCAN single point with band energies (10 atoms, 5×5×5 k-mesh, bands at 4 k-points): 19 s on 4 vCPUs (Intel Xeon).", "Our DFT code, r²SCAN DFPT Γ-point phonons, permittivity and Born charges with their ground state (10 atoms, 60 k-points, further k-points of its own for the field's response): 18 s on 16 vCPUs (AMD EPYC).", "pydefect, finite-size charge corrections, 22 runs: 2 to 3 s each on 4 vCPUs, summing to 51 s.", "Its runs, timed or not, include those on the perfect crystal, and the semilocal search for the defect's structures."]}}